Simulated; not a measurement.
{"formula": "Ba2Cu2TeSeF2", "space_group": "P4mm", "property": "lattice thermal conductivity", "of": {"temperature_K": 300}, "method": {"name": "harmonic phonons by finite displacements in r²SCAN", "program": "Our DFT code for the forces and phonopy 4.13 for the interpolation, with our own scripts for the force constants and sums", "known_error": "In our tests of r²SCAN, 11 of 136 crystals with a measured structure had an imaginary mode, and in 7 crystals whose lowest mode was at 20i to 73i cm⁻¹, VASP's lay within 9 cm⁻¹ of it."}, "notes": ["The values leave out spin–orbit coupling.", "The remaining notes are on the crystal's structure and ground state.", "r²SCAN puts Cu's and Ag's filled d levels too high, so such a compound's gap is typically 0.6 to 1.1 eV too narrow, and can close.", "With spin–orbit coupling a gap in r²SCAN is usually too narrow, so it needn't be nearer the real one than the gap without."], "caution": "Some of these results are doubtful; see the notes after them.", "values": {"conductivity_W_per_m_K": null}, "structure": {"cell": {"a": 4.319, "c": 9.325}, "sites": [["Ba", "1a", 0, 0, 0], ["Ba", "1b", 0.5, 0.5, 0.3269], ["Cu", "2c", 0.5, 0, 0.6851], ["Te", "1a", 0, 0, 0.5212], ["Se", "1b", 0.5, 0.5, 0.8331], ["F", "2c", 0.5, 0, 0.1657]], "relaxed_in": "r²SCAN", "starting_structure": "a calculated one from the Open Quantum Materials Database"}, "ground_state": {"method": "r²SCAN", "program": "our DFT code", "energy_above_hull_meV_per_atom": 7, "magnetic_order": "none"}, "notes_on_the_results": {"notes": ["No conductivity was calculated, since the Boltzmann equation needs every phonon to be real.", "There are imaginary modes at 2 of the 8 wavevectors that were calculated. The lowest calculated mode is 32i cm⁻¹ at Z. It has 65% of its kinetic energy on Cu, 14% on Te and 12% on Se, and moves the atoms mostly perpendicular to c. Cu moves furthest. So the crystal would distort at 0 K, unless zero-point motion prevents it. Heat can make such a structure stable, which harmonic phonons can't show."]}, "run_times": {"this_property": ["Our DFT code, r²SCAN single point, 13 runs (8 atoms, 128 k-points): 16 to 28 s each on 4 vCPUs (AMD EPYC), summing to 5.0 min.", "Our DFT code, r²SCAN single point, 44 runs: from 12 s (16 atoms, 64 k-points) to 32 s (32 atoms, 32 k-points) on 16 vCPUs (AMD EPYC), summing to 14 min.", "Our DFT code, r²SCAN DFPT permittivity and Born charges with their ground state (8 atoms, 128 k-points, 432-point k-mesh for the density and further k-points of its own for the field's response): 42 s on 16 vCPUs (AMD EPYC).", "phonopy, phonon spectrum and thermal properties from given force constants (8 atoms): 2 s on 4 vCPUs (Intel Xeon).", "phonopy, phonon density of states from given force constants (8 atoms): 1 s on 4 vCPUs (Intel Xeon).", "Together these used 4.2 vCPU-hours."]}}